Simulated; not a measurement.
{"step": "MoH2Cp2* + O* → MoH2(Cp)* + cyclo[CH(O)CHCHCHCH]*", "covered_by": "O*, 20 in the cell, or 11.4 a nm²", "abbreviations": {"Cp": "cyclopentadienyl, C5H5"}, "face": "Mo(110)", "about": "Part of a network of reactions for the thermal atomic layer deposition of Mo on itself. The slab was cut from the crystal at rev-vdW-DF2's lattice (a = 3.149 Å), and is 6.7 Å thick, with its lowest 50% of atoms held. In rev-vdW-DF2's tests of this slab with Cl, CO and an adatom, a finer k-mesh than the energies' moved an energy of adsorption by up to 0.03 eV (1.5%), a wider cell (where the site was the same) by 0.02 eV (0.8%), and more held layers by 0.02 eV (0.9%), where the percentages are of those energies' mean size. ", "method": "Plane-wave PAW DFT in our DFT code. rev-vdW-DF2 made the structures and vibrations, from starts that learned potentials proposed, and r²SCAN+rVV10, optB88-vdW and RPBE are single points on those structures. optB88-vdW is close kin to rev-vdW-DF2, so their agreement shows little. RPBE has no dispersion, so it binds large fragments too weakly, to the slab and to each other. A star marks what is adsorbed. Energies are electronic, with no zero-point energy unless they say so. PET-MAD ran with D3 dispersion. The slab is Mo100, with its lowest 50 atoms held, in a cell of 1.75 nm² by 25 Å, with a dipole correction. Its k-mesh is 2×2 shifted for structures and 3×3 for energies, which are extrapolated from a Gaussian smearing of 0.2 eV. Each energy had a search for lower electronic states. rev-vdW-DF2's also tested for a magnet, and the other methods have spin only where it found one. In a bond or a structure the slab's atoms are marked (s) and the layer's (l), and z is from the slab's highest atom under the layer alone. Atoms count as bonded within 1.22 times the sum of their covalent radii plus 0.1 Å, and hollows of different stacking aren't told apart. Wavenumbers are with the slab held still, so by the reduced mass the stretch of a bond to one of its atoms is too low, by up to about half where that atom is much the lighter. The layer is held still too, so the stretch of a heavy atom's bond to one of its light atoms can be several times too low. The layer's copies are spectators, and whatever the equation names is added to them. Every structure has that same count, which stay whole on the slab but are arranged anew, and its energy is taken against the layer alone, as its own search arranged it, which needn't be the lowest way. What is added can squeeze the spectators into the rest of a small cell, which can cost more than on a wide face at this coverage. Only a metal atom that is added, bare or in a complex, may bond to spectators, and not if one of its ligands is their like. Any other bond to one counts as another species, and so as another step. Whether such a layer would form, or last at a process's temperature, isn't tested here. Each reactant and product is at its lowest found, in a cell of its own with the whole layer. But MoH2Cp2* was sought by landing the free molecule, so a lower form may lie behind a barrier. A path may pass through such a form, and the values still count from the given one.", "the_layer_alone_in_rev-vdW-DF2": {"copies_by_their_bonds": {"O to 3 Mo": 16, "O to 4 Mo": 4}}, "search": "The learned potential PET-MAD began 64 scans, tried tops in 128 further arrangements of the spectators, and refined the lowest. Another search began from a low pose of MoH2Cp2* that DFT had relaxed. DFT tried only the lowest few paths, and a lower one may exist. Moves between sites, of the spectators too, are taken to be faster than the step.", "known_errors": ["Against 15 barriers of small molecules on Ru, Rh, Ir and NiAl, derived from measurements (three are those of functionals that match molecular beams, one of them RPBE), the mean absolute error was 0.41 eV (46% of the mean size) in rev-vdW-DF2, 0.50 (55%) in r²SCAN+rVV10, 0.35 (39%) in optB88-vdW and 0.16 (18%) in RPBE. On average rev-vdW-DF2 put the 7 from the gas 0.56 eV (77%) too low, the 5 splittings on the surface 0.29 eV (31%) too low and the 3 recombinations 0.28 eV (22%) too high. In rev-vdW-DF2, 29 differences between them of over 0.2 eV (0.87 on average) were 58% off, and 86% had the right sign. So rev-vdW-DF2 missed our pass mark (0.2 eV and 25%, with differences under 50% off and 85% right in sign). RPBE met it. Trends between faces are barely tested. No measured case had a halogen, a precursor or a large ligand, or was on Mo or a silicide.", "In all 26 whole reactions that were checked against tabulated enthalpies (of metal halides, carbonyls and RuO₄), all four methods put the way from the gaseous precursor to the film too far uphill, by a mean 1.6 to 1.9 eV a molecule (47% to 57% of the mean size). Their spread doesn't show this error, and how it's shared among the steps is unknown.", "That check is of clean faces. Among spectators only two values were checked, water's binding among O on Ru and CO's barrier to burning among O on Rh (with 0.44 of a layer, against the measured 0.5), and the mean absolute error was 0.18 eV (20% of the mean size) in rev-vdW-DF2, 0.33 (37%) in r²SCAN+rVV10, 0.18 (21%) in optB88-vdW and 0.27 (30%) in RPBE. These are too few for a pass.", "A lower arrangement may exist. A fragment that is no step's reactant has seldom had such a start.", "Of 161 random states and tops on covered faces, a search twice as long from another seed found one lower by over 0.1 eV for 29 (18%), by 1.12 eV at most, and only a higher one for 25. It found one for 1 of the 2 that had none.", "In 14 random cases with no spin in the narrower cells, VASP's r²SCAN+rVV10 gave the saddles' heights over their two ends within 0.008 eV of this program's on average (1.0% of their mean size), and 0.04 eV at worst."], "outcome": "The top is a saddle that was converged on DFT's forces, with a negative curvature along its mode. DFT relaxations from its two sides gave the structures before and after it. Those could stop at 0.05 eV/Å, so either may be a shelf and no true minimum. It's the highest point of a path of several stages, not all of which DFT followed.", "top_above_the_reactants_eV": {"covered": {"r²SCAN+rVV10": 2.22, "optB88-vdW": 1.92, "RPBE": 1.82}, "clean": {"rev-vdW-DF2": 2.57, "r²SCAN+rVV10": 2.7, "optB88-vdW": 2.54, "RPBE": 2.51}}, "rates": {"about": "By transition-state theory, at kT/h over the highest in free energy of the top and the two sides, with no tunnelling, diffusion or count of equivalent paths. Where two fragments meet, a constant is per site, and is to be multiplied by both coverages. The adsorbate's atoms vibrate harmonically on a rigid slab, with imaginary modes and those under 50 cm⁻¹ raised to that, which understates the entropy of what is loosely bound. They leave out the layer's own vibrations and the entropy of its arrangements. The products apart have no energy here, so no rise to them is counted.", "°C": [200, 300, 400], "forward": {"rev-vdW-DF2_zero_point_change_to_the_top_eV": 0.01, "rev-vdW-DF2_prefactor_over_the_top_at_300_°C_per_s": "9.9e+12", "log10_rate_constant_per_s": {"rev-vdW-DF2": [-9.7, -5.7, -2.9], "r²SCAN+rVV10": [-10.7, -6.6, -3.6], "optB88-vdW": [-7.6, -3.9, -1.4], "RPBE": [-6.5, -3.0, -0.6], "range": [4.2, 3.6, 3.0], "range_without_RPBE": [3.1, 2.7, 2.2]}}}, "in_rev-vdW-DF2": {"apart": {"MoH2Cp2*": "Mo to 4 Mo; C to 1 Mo (×4); C to 2 Mo; H to 1 Mo; H to 2 Mo; Mo to a spectator's O", "O*": "O to 3 Mo"}, "along_the_path": {"before": {"eV_against_the_top_on_the_structures_mesh": -0.47, "parting_Mo1–C6_Å": 2.3, "forming_C2–O24_Å": 1.5, "bonded": "Mo to 4 Mo; C to 2 Mo; H to 1 Mo (×2); O to 3 Mo"}, "top": {"eV_against_the_top_on_the_structures_mesh": 0.0, "parting_Mo1–C6_Å": 3.02, "forming_C2–O24_Å": 1.47, "bonded": "Mo to 4 Mo; C to 1 Mo; H to 1 Mo (×2); O to 3 Mo"}, "after": {"eV_against_the_top_on_the_structures_mesh": -0.71, "parting_Mo1–C6_Å": 4.69, "forming_C2–O24_Å": 1.46, "bonded": "Mo to 4 Mo; H to 2 Mo (×2); O to 3 Mo"}}, "at_the_top": {"bonds_to_the_slab_Å": {"Mo1–Mo(s)": [2.56, 2.64, 2.93, 3.07], "C4–Mo(s)": [2.62], "H22–Mo(s)": [1.85], "H23–Mo(s)": [1.97], "O24–Mo(s)": [2.08, 2.15, 2.17]}, "own_bonds_Å": {"C2–C4": 1.53, "C4–C6": 1.41, "C6–C8": 1.45, "C2–C10": 1.49, "C8–C10": 1.35, "Mo1–C12": 2.43, "Mo1–C14": 2.38, "C12–C14": 1.43, "Mo1–C16": 2.36, "C14–C16": 1.42, "Mo1–C18": 2.4, "C16–C18": 1.43, "Mo1–C20": 2.43, "C12–C20": 1.42, "C18–C20": 1.42, "Mo1–H22": 1.9, "Mo1–H23": 1.85, "C2–O24": 1.47}, "bader_charge_e": -0.71, "bader_charges_e": {"Mo1": 0.8, "C2": 0.41, "C4": -0.19, "C6": -0.07, "C8": -0.01, "C10": -0.02, "C12": -0.12, "C14": -0.14, "C16": -0.12, "C18": -0.1, "C20": -0.12, "O24": -1.08}, "work_function_eV": {"the_layer_alone": 6.07, "with_it": 5.06}, "wavenumbers_cm-1": "147i 70 80 102 119 130 146 153 175 200 240 267 275 298 316 432 450 458 557 564 576 583 607 673 717 765 787 800 820 822 824 834 855 865 897 913 919 923 978 995 998 1020 1029 1053 1056 1085 1099 1110 1126 1195 1239 1247 1271 1321 1348 1351 1358 1360 1419 1425 1450 1535 2944 3094 3132 3135 3139 3144 3162 3163 3173 3202", "to_the_nearest_spectators_Å": ["C4–O(l) 2.67", "O24–O(l) 2.70", "O24–O(l) 2.72"]}}, "notes": ["Some of the clean face's values are from a cell of another width."], "doubts": ["Some of these results are doubtful; see the notes after them."], "notes_on_the_results": {"doubts": ["MoH2Cp2* has a ring that lies on the surface, and holds its Mo by only one carbon, so it's well on the way to splitting.", "MoH2Cp2* on the clean face has a ring that lies on the slab, and holds its Mo by only one carbon, so it's well on the way to splitting.", "In rev-vdW-DF2 2 of 5 starts of MoH2Cp2* on the clean face didn't stay as they were. The lowest of those became MoH2(cyclo[CCHCHCHCH])(Cp)* + H*, 0.69 eV below the given state, which may be short-lived.", "On PET-MAD 19 of 64 starts of MoH2Cp2* on the clean face broke up, so it may split as it lands. Its state is only the lowest that stayed whole.", "The new bond has already formed in the minimum before this top. DFT didn't follow the way there, so the barrier may be too low."]}, "run_times": ["a search for a fragment's layers with the learned potential PET-MAD (137 atoms): 3,365 s on 16 vCPUs (AMD EPYC).", "anneals by molecular dynamics, and relaxations with a learned potential, and not DFT (120 atoms): 127 s on one shared H100.", "relaxations with a learned potential, and not DFT (120 atoms): 2 s on one shared H100.", "rev-vdW-DF2 relaxation of a slab in our DFT code, 4 runs (120 atoms): 97 to 181 s each on 16 vCPUs (AMD EPYC).", "rev-vdW-DF2 single point on a slab in our DFT code, with a search for lower electronic states, 3 runs (120 atoms): 42 to 709 s each on 16 vCPUs (AMD EPYC).", "a search for a fragment's poses with the learned potential PET-MAD (123 atoms): 732 s on 16 vCPUs (AMD EPYC).", "a search for a step's saddles with the learned potential PET-MAD, 3 runs (124 to 144 atoms): 5,488 to 10,503 s each on 16 vCPUs (AMD EPYC, AMD EPYC 9755).", "a search for a fragment's poses among spectators with the learned potential PET-MAD (143 atoms): 1,060 s on 16 vCPUs (AMD EPYC).", "rev-vdW-DF2 search for a saddle and its ends in our DFT code, with the learned potential PET-MAD choosing the steps, 2 runs (144 atoms): 14,110 to 15,726 s each on 16 vCPUs (AMD EPYC, AMD EPYC 9755).", "r²SCAN+rVV10 single point on a slab in our DFT code, with a search for lower electronic states, 2 runs (120 to 144 atoms): 326 to 556 s each on 16 vCPUs (AMD EPYC).", "optB88-vdW single point on a slab in our DFT code, with a search for lower electronic states, 2 runs (120 to 144 atoms): 104 to 195 s each on 16 vCPUs (AMD EPYC, Intel Xeon).", "RPBE single point on a slab in our DFT code, with a search for lower electronic states, 2 runs (120 to 144 atoms): 114 to 206 s each on 16 vCPUs (AMD EPYC, Intel Xeon).", "a run of our DFT code that needed more memory (144 atoms): 477 s on 16 vCPUs (AMD EPYC).", "rev-vdW-DF2 single point on a slab in our DFT code, with a search for lower electronic states (144 atoms): 395 s on 32 vCPUs (AMD EPYC).", "rev-vdW-DF2 force constants of an adsorbate by finite differences in our DFT code, 4 runs (144 atoms): 1,949 to 2,089 s each on 16 vCPUs (AMD EPYC, Intel Xeon)."]}